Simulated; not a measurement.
{"formula": "Sc2PdZn6", "space_group": "C2/m", "property": "optical response and colour of a metal", "method": {"name": "r²SCAN", "program": "dft", "known_error": "In our tests on 21 metals, its reflectance near 633 nm missed the measured one by 4 percentage points in the median, but by 19 to 28 in copper, TiN and AuAl₂, and in an earlier test by 38 in VN."}, "notes": ["The spectrum is that of independent particles, without local fields or spin–orbit coupling. The free electrons' damping isn't calculated, but taken as 0.1 eV. The transitions between bands are smeared by 0.1 eV, and their lifetimes, which would smooth peaks and dips, are left out.", "A reflectance is a flat surface's at normal incidence, and the colour is that of its mirror reflection in daylight. They and ε are means over polarisations. The film is free-standing and has that mean ε, and the sunlight is AM1.5G. The sphere is far smaller than the wavelength, and a value for a range is a mean over photon energy. The dip is the lowest clear local minimum from 390 to 750 nm, and its place is only rough.", "The lowest plasmon is taken as the first energy at which ε₁ rises through zero with an ε₂ under 2, or under 5 if that zero is sharp. The strongest peak of energy loss can lie far higher. Over 8 eV ε₁ often grazes zero, so the plasmon can be many eV wide, and another zero could have counted. Its energy hasn't been tested against measurement."], "values": {"unscreened_plasma_energy_of_free_electrons_eV": 4.08, "least_unscreened_plasma_energy_over_polarisations_eV": 3.48, "polarisation_of_plasmon_and_onset": "in the direction in which the crystal conducts best", "lowest_plasmon_eV": 12.64, "interband_onset_eV": null, "reflectance_percent": {"450 nm": 49, "550 nm": 53, "633 nm": 60, "650 nm": 61}, "permittivity_at_633_nm": {"ε1": -6.5, "ε2": 16}, "dip_in_reflectance": {"wavelength_nm": 420, "reflectance_percent": 46}, "interband_ε2": {"0.5 eV": 86, "0.75 eV": 72, "1 eV": 47, "1.25 eV": 33, "1.5 eV": 23, "2 eV": 15, "3 eV": 13, "5 eV": 7.8}, "plasmonic_quality_−ε1/ε2_at_633_nm": 0.41, "colour_CIELAB": {"L*": 79, "a*": 2, "b*": 5, "C*": 6}, "sunlight_absorbed_by_an_opaque_piece_percent": 36, "daylight_through_a_10_nm_film_percent": 28, "width_of_hyperbolic_range_eV": 0.0, "absorption_of_a_small_sphere_in_water_um2_per_um3": {"400 to 700 nm": 19, "700 to 1350 nm": 4.4}, "mean_interband_ε2_from_800_to_2500_nm": 51}, "structure": {"cell": {"a": 9.015, "b": 5.593, "c": 5.8, "beta": 95.77}, "sites": [["Sc", "4i", 0.3361, 0, 0.1324], ["Pd", "2a", 0, 0, 0], ["Zn", "4i", 0.1607, 0, 0.6802], ["Zn", "8j", 0.1001, 0.2717, 0.3411]], "relaxed_in": "r²SCAN", "starting_structure": "a calculated one from the Alexandria database"}, "ground_state": {"method": "r²SCAN", "program": "dft", "energy_above_hull_meV_per_atom": 57, "magnetic_order": "none"}, "notes_on_the_results": {"notes": ["The free electrons' plasma energy is 4.08 eV (4.6 at 11° from c, 4.0 along b and 3.5 at 17° from a). The plasmon is given for light polarised in the direction in which the crystal conducts best. That polarisation's ε₁ first rises through zero at 2.45 eV, but with an ε₂ of 11 that is too damped to count as a plasmon. The lowest zero that is sharp, or has little loss, is the plasmon at 12.64 eV.", "For light polarised in the direction in which the crystal conducts best, the ε₂ of the transitions between bands is already over 1 at 0.3 eV, the lowest energy that is looked at, so no onset is given. A clear window, in which it stays under 1 just above the plasmon, is looked for only where the plasmon lies under 5 eV.", "At 633 nm, depending on the polarisation, the reflectance runs from 58 to 62%, a contrast of 4 points.", "The absorption of a small sphere of it in water has no strong, clear peak between 0.5 and 5 eV, but rises to 65 μm² per μm³ by 5 eV. The sphere's plasmon needs ε₁ near −3.5 and a small ε₂.", "From 2.45 eV to 3.22 eV, ε₁ is negative for one polarisation and positive for another, and that is the widest of several such stretches. But to count as hyperbolic it has to be larger in size than ε₂ in both, and no such range is 0.05 eV wide. Within that stretch it comes nearest at 2.84 eV, where ε is −4.2 + 12i perpendicular to the bc plane and 3.0 + 13i along c."]}, "run_times": {"this_property": ["r²SCAN single point with independent-particle optics (9 atoms, 448 k-points, 112-point k-mesh for the optics, 117 bands, k·p interpolation between the k-points): 2.4 min on 4 vCPUs (Intel Xeon)."]}}